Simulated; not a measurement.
{"formula": "LaPtAgAl5", "space_group": "Imm2", "property": "Bader charges", "method": {"name": "r²SCAN, with Bader's analysis of the density", "program": "our DFT code", "known_error": "In our tests on over 100 crystals, our DFT code's and VASP's mean charges of an element differed by 0.01 e in the median, and by about 0.3 e at most, in perchlorates, where our DFT code's match a calculation with all the electrons."}, "notes": ["Sites are numbered by element in the order of the structure's list, and are given only where an element's atoms differ by 0.05 e or more.", "A Bader charge is not an oxidation state: in a salt it's usually smaller, and in an alloy it also counts how the atoms share the space.", "Our own script averages the atoms' charges, and gives any maximum of the density on a bond between two like atoms of a non-metal or metalloid to those atoms.", "Electrons between the atoms, as in an electride, count as an atom's unless the density has a maximum there.", "The values leave out spin–orbit coupling."], "structure": {"cell": {"a": 4.163, "b": 7.311, "c": 9.99}, "sites": [["La", "2a", 0, 0, 0], ["Pt", "2b", 0, 0.5, 0.244], ["Ag", "2b", 0, 0.5, 0.7546], ["Al", "2b", 0, 0.5, 0.0024], ["Al", "4d", 0, 0.1812, 0.6519], ["Al", "4d", 0, 0.1932, 0.3584]], "relaxed_in": "r²SCAN", "starting_structure": "a calculated one from the Open Quantum Materials Database"}, "values": {"mean_charges_e": {"La": 1.51, "Pt": -4.22, "Ag": -2.6, "Al": 1.06}, "charges_of_unlike_sites_e": {"Al1": 1.11, "Al2": 1.22, "Al3": 0.88}, "mean_basin_volumes_Å3": {"La": 22.9, "Pt": 37.4, "Ag": 30.2, "Al": 12.3}}, "ground_state": {"method": "r²SCAN", "program": "our DFT code", "energy_above_hull_meV_per_atom": 55, "magnetic_order": "none"}, "run_times": {"this_property": ["Our DFT code, r²SCAN single point with Bader charges (8 atoms, 576 k-points): 43 s on 4 vCPUs (AMD EPYC)."]}}